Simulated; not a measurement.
{"formula": "AuCrS2", "space_group": "R-3m", "property": "lattice thermal conductivity", "of": {"temperature_K": 600}, "method": {"name": "the phonons' Boltzmann equation with three-phonon, four-phonon and isotope scattering but none by spins, and wave-like tunnelling between branches, on forces from r²SCAN", "program": "The DFT code, phono3py 4.13 and FourPhonon 1.3, with our own scripts for the force constants", "known_error": "In our test of r²SCAN near 300 K on 44 crystals that are bonded in three dimensions, it lay typically 13% above single crystals' measured values and 50% above polycrystals', and one in ten was off by a factor of 2. None of those was a metal or a magnet, or held hydrogen."}, "notes": ["The conductivity is a mean over directions, for the perfect lattice as it is at 0 K, whether or not that survives to this temperature.", "The force constants were fitted to the forces in 78 randomly displaced supercells, with Born charges found by perturbation theory with PBEsol+U, on the crystal as relaxed in that, with a U of 2.8 eV on Cr.", "The forces are those of the antiferromagnetic state that was calculated, at 0 K. Heat that the spins carry is left out, and so is their scattering of phonons. That scattering would lower the lattice's part, above all where the spins are disordered. In our test at 300 K, MnF₂, MnO and MnTe, and NiO and Fe₂O₃ with a U, came out at 0.7 to 1.4 times their measured conductivities, but Cr₂O₃ at 3.4 times.", "The strongest bonds set the cubic forces' share, which says little of a loosely held atom.", "The carriers' medians are weighted by the heat that each mode carries, and that of the free path needn't be the product of the other two. These medians follow whichever modes still carry the heat, so more scattering can raise them.", "Branches are counted from the lowest at each wavevector.", "The phonons' mesh has 3,969 wavevectors, and a listed mode's share of the heat is that of all its equivalent wavevectors together. The modes nearest Γ also stand for the longer waves that the mesh misses, so their shares, and those of the lowest frequencies, depend on the mesh. The four-phonon rates are sampled at random, so the lifetime and share of a mode that is scattered mostly that way can be far off.", "Tunnelling between branches is in the conductivity, and is left out of the shares of the heat and of the medians.", "The grains' walls are taken to scatter every phonon. The values by axis within one grain have the bulk crystal's tunnelling.", "The heat capacity and the diffusivity too are the vibrations' alone.", "Wavevectors q are in the reciprocal axes of the conventional cell.", "The values leave out spin–orbit coupling.", "The remaining notes are on the crystal's structure and ground state.", "With spin–orbit coupling a gap in r²SCAN is usually too narrow, so it needn't be nearer the real one than the gap without.", "r²SCAN can choose the wrong magnetic order, or give one to a crystal that really has none."], "caution": "Some of these results are doubtful; see the notes after them.", "structure": {"cell": {"a": 3.539, "c": 21.336}, "sites": [["Au", "3a", 0, 0, 0], ["Cr", "3b", 0, 0, 0.5], ["S", "6c", 0, 0, 0.1077]], "relaxed_in": "r²SCAN", "starting_structure": "a measured one from the Crystallography Open Database"}, "values": {"conductivity_W_per_m_K": 9.6, "conductivity_by_axis_W_per_m_K": {"a": 8.7, "b": 8.7, "c": 12}, "isotopically_pure_conductivity_W_per_m_K": 9.7, "conductivity_in_100_nm_grains_W_per_m_K": 6.2, "conductivity_by_axis_within_one_100_nm_grain_W_per_m_K": {"a": 6.4, "b": 6.4, "c": 5.9}, "frequency_below_which_heat_is_carried_in_100_nm_grains_cm-1": {"50%": 102, "90%": 222}, "percent_of_heat_by_the_lowest_three_branches_in_100_nm_grains": 42, "lattice_thermal_diffusivity_mm2_per_s": 4.6, "isochoric_heat_capacity_MJ_per_m3_K": 2.08, "heat_carriers": {"median_free_path_nm": 29, "median_speed_km_per_s": 3.0, "median_lifetime_ps": 11, "percent_of_heat_capacity_that_carries_half_the_heat": 2.5}, "frequency_below_which_heat_is_carried_cm-1": {"50%": 78, "90%": 195}, "percent_of_heat_by_frequency_cm-1": {"0 to 25": 14, "25 to 50": 22, "50 to 75": 12, "75 to 100": 15, "100 to 125": 9, "125 to 150": 7, "150 to 175": 8, "175 to 200": 4, "200 to 225": 3, "225 to 250": 2, "over 250": 4}, "percent_of_heat_by_branch": {"1": 11, "2": 10, "3": 37, "4": 18, "5": 16, "6": 5, "7 to 12": 4}, "modes_that_carry_the_most_heat": [{"branch": 3, "at": "q = (0, 1/21, 1/3)", "equivalent_wavevectors": 6, "frequency_cm-1": 38, "speed_km_per_s": 6.1, "lifetime_ps": 81, "percent_of_heat": 4.1}, {"branch": 3, "at": "q = (0, 0, 1/3)", "equivalent_wavevectors": 2, "frequency_cm-1": 35, "speed_km_per_s": 6.6, "lifetime_ps": 140, "percent_of_heat": 3.5}, {"branch": 3, "at": "q = (1/21, 0, 1/3)", "equivalent_wavevectors": 6, "frequency_cm-1": 38, "speed_km_per_s": 6.1, "lifetime_ps": 51, "percent_of_heat": 2.5}, {"branch": 1, "at": "q = (1/21, 0, 0)", "equivalent_wavevectors": 6, "frequency_cm-1": 8, "speed_km_per_s": 1.6, "lifetime_ps": 460, "percent_of_heat": 1.8}, {"branch": 2, "at": "q = (1/21, 0, 0)", "equivalent_wavevectors": 6, "frequency_cm-1": 12, "speed_km_per_s": 2.2, "lifetime_ps": 230, "percent_of_heat": 1.7}, {"branch": 3, "at": "q = (1/21, 0, 0)", "equivalent_wavevectors": 6, "frequency_cm-1": 20, "speed_km_per_s": 3.5, "lifetime_ps": 91, "percent_of_heat": 1.6}, {"branch": 3, "at": "q = (1/21, 1/21, 1/3)", "equivalent_wavevectors": 12, "frequency_cm-1": 42, "speed_km_per_s": 4.9, "lifetime_ps": 28, "percent_of_heat": 1.5}, {"branch": 1, "at": "q = (0, 0, 1/3)", "equivalent_wavevectors": 2, "frequency_cm-1": 9, "speed_km_per_s": 1.7, "lifetime_ps": 690, "percent_of_heat": 1.1}], "heat_capacity_weighted_anharmonic_linewidth_percent_of_frequency": 3.0, "that_linewidth_without_four_phonon_scattering_percent": 0.8, "cubic_forces_at_classical_thermal_displacements_percent_of_harmonic": 24, "four_phonon_percent_of_heat_carrying_phonons_scattering": 28, "tunnelling_percent_of_conductivity": 1}, "ground_state": {"method": "r²SCAN", "program": "dft", "energy_above_hull_meV_per_atom": 0, "magnetic_order": "antiferromagnetic"}, "notes_on_the_results": {"notes": ["The conductivity would be 82% higher without four-phonon scattering, and unchanged in the relaxation-time approximation. The rise without four-phonon scattering is more than those collisions' share suggests, partly since it rests on modes with little other scattering, which are sampled coarsely.", "Our own correction for the longest sound waves, which phono3py's mesh samples poorly, gives 8% of the conductivity.", "By the fitted force constants, the lowest optical mode at Γ is 87 cm⁻¹, moving the atoms mostly perpendicular to c, with 37% of its kinetic energy on Au, 35% on Cr and 29% on S; and the lowest mode of the waves that double the cell, at q = (0, 1/2, 1), is 28 cm⁻¹, moving the atoms mostly perpendicular to c, with 98% of its kinetic energy on Au. Under 40 cm⁻¹ the fit can be off by tens of cm⁻¹, and can hide a weak instability.", "A separate calculation of its harmonic spectrum, by frozen waves, found no imaginary mode at its own wavevectors.", "The remaining notes are on the crystal's structure and ground state.", "Without a U, the gap in r²SCAN of a compound with moments on an open d shell can be several times too narrow."]}, "run_times": {"this_property": ["Drawing of randomly displaced supercells: 1 s on 4 vCPUs (AMD EPYC).", "r²SCAN single point, 82 runs (spin-polarised): from 12 s (24 atoms, 18 k-points) to 46 s (32 atoms, 18 k-points) on 16 vCPUs (AMD EPYC), summing to 29 min.", "PBEsol+U single point, 3 runs (8 atoms, spin-polarised): from 6 s (100 k-points) to 10 s (392 k-points) on 4 vCPUs (AMD EPYC), summing to 25 s.", "PBEsol+U relaxation (8 atoms, 128 k-points, spin-polarised, 5 steps): 13 s on 4 vCPUs (AMD EPYC).", "PBEsol+U single point with band energies, 3 runs (8 atoms, 242 k-points, spin-polarised): from 11 s (bands at 11 k-points) to 16 s (bands at 89 k-points) on 4 vCPUs (AMD EPYC), summing to 40 s.", "PBEsol+U DFPT permittivity and Born charges with their ground state (8 atoms, 121 k-points, 864-point k-mesh for the field's response in a reduced basis, 1,568-point k-mesh for the sum of the electric susceptibility, spin-polarised): 5.2 min on 32 vCPUs (AMD EPYC).", "phono3py and FourPhonon, phonon Boltzmann transport with three-phonon scattering and randomly sampled four-phonon processes, after a fit of force constants to given forces (4 atoms, 3,969 three-phonon q-points): 4.7 min on 16 vCPUs (AMD EPYC).", "Together these used 12 vCPU-hours."]}}